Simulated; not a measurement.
{"formula": "Ca11Fe2N10", "space_group": "Cm", "property": "Bader charges", "method": {"name": "r²SCAN, with Bader's analysis of the density", "program": "our DFT code", "known_error": "In our tests on over 100 crystals, our DFT code's and VASP's mean charges of an element differed by 0.01 e in the median, and by about 0.3 e at most, in perchlorates, where our DFT code's match a calculation with all the electrons."}, "notes": ["Sites are numbered by element in the order of the structure's list, and are given only where an element's atoms differ by 0.05 e or more.", "A Bader charge is not an oxidation state: in a salt it's usually smaller, and in an alloy it also counts how the atoms share the space.", "Our own script averages the atoms' charges, and gives any maximum of the density on a bond between two like atoms of a non-metal or metalloid to those atoms.", "The remaining notes are on the crystal's structure and ground state.", "r²SCAN can choose the wrong magnetic order, or give one to a crystal that really has none."], "caution": "The crystal's structure or ground state is in some doubt; see the notes after the results.", "values": {"mean_charges_e": {"Ca": 1.43, "Fe": 0.88, "N": -1.75}, "charges_of_unlike_sites_e": {"N1": -1.52, "N2": -1.58, "N3": -2.01, "N4": -1.6, "N5": -2.02, "N6": -1.56}, "mean_basin_volumes_Å3": {"Ca": 14.1, "Fe": 16.5, "N": 21.3}}, "structure": {"cell": {"a": 6.299, "b": 10.379, "c": 12.311, "beta": 94.23}, "sites": [["Ca", "2a", 0, 0, 0], ["Ca", "2a", 0.201, 0, 0.3651], ["Ca", "2a", 0.4272, 0, 0.6211], ["Ca", "4b", 0.0271, 0.1933, 0.6135], ["Ca", "4b", 0.1055, 0.3048, 0.3818], ["Ca", "4b", 0.4068, 0.2082, 0.8672], ["Ca", "4b", 0.4541, 0.1994, 0.1214], ["Fe", "2a", 0.7825, 0, 0.2432], ["Fe", "2a", 0.8398, 0, 0.7507], ["N", "2a", 0.1048, 0, 0.7295], ["N", "2a", 0.5129, 0, 0.2537], ["N", "4b", 0.1619, 0.1978, 0.9972], ["N", "4b", 0.2025, 0.3567, 0.7342], ["N", "4b", 0.3157, 0.1661, 0.4969], ["N", "4b", 0.4138, 0.3578, 0.2673]], "relaxed_in": "r²SCAN", "starting_structure": "a calculated one from the Alexandria database"}, "ground_state": {"method": "r²SCAN", "program": "our DFT code", "energy_above_hull_meV_per_atom": 38, "magnetic_order": "ferrimagnetic", "kind_of_order_is_decided_in_this_method": false}, "notes_on_the_results": {"notes": ["The remaining notes are on the crystal's structure and ground state.", "Learned potentials relaxed some other structures of this formula and put them higher, and DFT didn't calculate them, so one may still be lower.", "The magnetic order is undecided, since the lowest states are too close to rank with confidence. Its opposed Fe moments are equal, as in an antiferromagnet, and it counts as ferrimagnetic only because no symmetry relates their sites.", "The gap depends on the order: in r²SCAN and on the same k-points, another state, with a net moment of 4.0 μB per formula unit, has a gap that is 0.06 eV narrower.", "Without a U, the gap in r²SCAN of a compound with moments on an open d shell can be several times too narrow."]}, "run_times": {"this_property": ["Our DFT code, r²SCAN single point with Bader charges (23 atoms, 96 k-points, spin-polarised): 94 s on 16 vCPUs (AMD EPYC)."]}}